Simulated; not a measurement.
{"formula": "RbCo2PdBr8", "space_group": "P-1", "property": "Bader charges", "method": {"name": "r²SCAN+U+rVV10 (U = 2.3 eV on Co), with Bader's analysis of the density", "program": "our DFT code", "known_error": "In our tests on over 100 crystals, our DFT code's and VASP's mean charges of an element differed by 0.01 e in the median, and by about 0.3 e at most, in perchlorates, where our DFT code's match a calculation with all the electrons."}, "notes": ["Sites are numbered by element in the order of the structure's list, and are given only where an element's atoms differ by 0.05 e or more.", "A Bader charge is not an oxidation state: in a salt it's usually smaller, and in an alloy it also counts how the atoms share the space.", "Our own script averages the atoms' charges, and gives any maximum of the density on a bond between two like atoms of a non-metal or metalloid to those atoms.", "The remaining notes are on the crystal's structure and ground state.", "r²SCAN+U+rVV10 can choose the wrong magnetic order, or give one to a crystal that really has none."], "caution": "The crystal's structure or ground state is in some doubt; see the notes after the results.", "values": {"mean_charges_e": {"Rb": 0.88, "Co": 1.07, "Pd": 0.68, "Br": -0.46}, "charges_of_unlike_sites_e": {"Br1": -0.48, "Br2": -0.39, "Br3": -0.59, "Br4": -0.39}, "mean_basin_volumes_Å3": {"Rb": 30.3, "Co": 13.8, "Pd": 15.5, "Br": 33.8}}, "structure": {"cell": {"a": 6.423, "b": 6.448, "c": 10.018, "alpha": 72.07, "beta": 74.22, "gamma": 61.82}, "sites": [["Rb", "1a", 0, 0, 0], ["Co", "2i", 0.2465, 0.2301, 0.2712], ["Pd", "1h", 0.5, 0.5, 0.5], ["Br", "2i", 0.1345, 0.786, 0.6655], ["Br", "2i", 0.2215, 0.5721, 0.3418], ["Br", "2i", 0.3285, 0.3202, 0.0226], ["Br", "2i", 0.42, 0.1503, 0.6535]], "relaxed_in": "r²SCAN+U+rVV10 (U = 2.3 eV on Co)", "starting_structure": "a calculated one from the Alexandria database"}, "ground_state": {"method": "r²SCAN+U+rVV10", "program": "our DFT code", "energy_above_hull_meV_per_atom": 92, "magnetic_order": "ferrimagnetic"}, "notes_on_the_results": {"notes": ["The remaining notes are on the crystal's structure and ground state.", "The crystal's relaxation began in space group R-3 with 12 atoms in the primitive cell, and didn't keep that symmetry.", "The crystal has moments on Pd, which has no U, and in our tests on such compounds so narrow a gap in r²SCAN+U+rVV10 was typically a seventh of HSE06's."]}, "run_times": {"this_property": ["Our DFT code, r²SCAN+U+rVV10 single point with Bader charges (24 atoms, 128 k-points, spin-polarised): 4.5 min on 16 vCPUs (Intel Xeon)."]}}